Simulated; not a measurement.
{"pair": "Be–Pb", "atomic_numbers": [4, 82], "series": ["Short-range repulsion between Be and another atom", "Short-range repulsion between Pb and another atom"], "about": "The energy of two neutral atoms as they're pushed together, over that of the separate atoms in the same method. It sets how an ion scatters and slows in plasma etching, sputtering and implantation. Each value is that of the lowest electronic state found with the nuclei at rest. A real collision can be too fast to stay in that state, and can eject electrons, and in a solid the neighbours change the last few eV.", "method": "All-electron calculations in PySCF, spin-unrestricted, with scalar relativity (spin-free X2C), Gaussian nuclei, density fitting and no spin–orbit coupling. The basis is Dyall's uncontracted all-electron triple-zeta one, to which we added even-tempered diffuse functions, and d and f functions in its gaps. It has no counterpoise correction. Of the functionals, r²SCAN is the main one, and only ωB97M-V has a term for dispersion.", "search": "At each distance r²SCAN searched the spins and the numbers of filled σ, π, δ and φ orbitals, in the like double-zeta basis, with real orbitals and the symmetry C2v. It moved one electron at a time, tried the neighbouring distances' configurations and orbitals, and tried opposite spins on the two atoms. The other methods ranked up to twelve of its configurations within 2 eV of its lowest, in that basis. Its own lowest few and each of theirs were then run in the triple-zeta basis, where each method gives its lowest. They all start from r²SCAN's orbitals, so they can miss a state that it puts higher or lacks, as where Hartree–Fock would part the two spins further, or slide into another of the same symmetry. No solution's stability was tested, so one may be a saddle point, and too high. For each free atom, up to eight within 2 eV were run in every method. A d-block atom was also run from every high-spin filling of its s and d orbitals, and of their hybrids. Under about 100 eV, Hartree–Fock then made a like search of its own for the pair, and gives the lower of its two results. MP2 and CCSD(T) weren't run on that search's states.", "correlated_methods": "CCSD(T) is unrestricted MP2 in the triple-zeta basis, plus the difference between CCSD(T) and MP2 in the double-zeta one, without its highest empty orbitals. For the pair it's the lowest over the configurations that are lowest in r²SCAN, ωB97M-V or MP2. A run with an amplitude over 0.6 has broken down, and isn't counted, for the pair or for an atom. CCSD(T) also needs the same Hartree–Fock determinant in both bases. So under 100 eV it isn't given where a jump in the difference between their MP2 correlation energies suggests otherwise, as at about 0.2% of points. MP2 and CCSD(T) correlate the outer 16 of the 86 electrons, and are given only at distances where a gap still lies between those and the rest. In MP2 tests of four heavy pairs that freeze shallow shells, that raised the repulsion by up to 4% at 20 to 110 eV, and by up to 16% at a few eV.", "formulas": "ZBL, Kr–C and Molière aren't calculations of this pair. They're the general screened Coulomb formulas that simulators of sputtering and implantation use, with the last two on Firsov's screening length, as in SDTrimSP's manual (Mutzke et al., report IPP 2019-02).", "numerical_checks": "A sample of 89 pairs was searched again, about twice as widely. Atoms with open d shells are the hardest to search, and there is one such atom in 39 of those pairs, and two in 14. Of the sample's 1845 distances, the second search was over 0.05 eV lower at 5 (at worst by 0.08 eV, for Mg–La at 2.2 Å, or 4% of its energy of 2.11 eV), and the first at 4 (at worst by 0.12 eV, for Br–Zr at 2 Å, or 7.1% of its energy of -1.67 eV). At 24 test geometries of 12 pairs, a much finer grid, exact integrals on the same density, and dropping fewer nearly dependent functions each moved r²SCAN's repulsion by at most 0.004 eV, and at most 0.7%.", "lab_check": "This sort of pair hasn't been checked against measurements, which we have only for pairs of noble gases. Pairs of noble gases missed our check against 26 curves of 14 pairs, which were fitted to the scattering of fast beams between 1954 and 1974, and mostly come from one review (Leonas, Sov. Phys. Usp. 15, 266 (1973)). At the middles of those curves, from 0.4 to 78 eV, r²SCAN's closest approach is off by a mean 5.4% (the mark was 5%, the signed mean is +3.7% and the worst 13%), CCSD(T)'s by 5.4% and the ZBL formula's by 9.7%. In its changes between pairs, of a mean 0.61 Å, r²SCAN is off by 21% (the mark was a third), with the right sign in 219 of the 222 over 0.1 Å.", "doubts": ["All the methods lack spin–orbit coupling, which is strong in Pb. In rough tests of six pairs with W, Pt, Pb or Bi (smeared r²SCAN without spin, in the double-zeta basis), it raised the repulsion by 8 to 48% at 2 to 5 eV, and moved it by up to 5% near 35 eV, and by at most 0.6% over 200 eV. So the last few eV are probably too low, and the free atom's spin needn't be the real one's.", "Some of these results are doubtful; see the notes after them."], "free_atoms_in_r²SCAN": {"Be": {"spin": 0, "highest_filled_level_eV": -5.75}, "Pb": {"spin": 2, "highest_filled_level_eV": -4.2}}, "energies_eV": [{"distance_Å": 0.15, "r²SCAN": 9429.3, "LDA": 9424.5, "PBE0": 9427.4, "ωB97M-V": 9428.2, "Hartree–Fock": 9428.0, "ZBL": 10557.9, "Kr–C": 9791.1, "Molière": 9415.3}, {"distance_Å": 0.2, "r²SCAN": 5252.3, "LDA": 5248.4, "PBE0": 5251.2, "ωB97M-V": 5252.0, "Hartree–Fock": 5251.8, "ZBL": 6018.8, "Kr–C": 5542.0, "Molière": 5399.8}, {"distance_Å": 0.25, "r²SCAN": 3263.5, "LDA": 3258.9, "PBE0": 3262.8, "ωB97M-V": 3263.8, "Hartree–Fock": 3265.1, "ZBL": 3729.2, "Kr–C": 3425.0, "Molière": 3420.7}, {"distance_Å": 0.3, "r²SCAN": 2162.2, "LDA": 2157.4, "PBE0": 2161.8, "ωB97M-V": 2162.8, "Hartree–Fock": 2165.5, "MP2": 2165.0, "CCSD(T)": 2165.1, "ZBL": 2444.3, "Kr–C": 2240.6, "Molière": 2315.1}, {"distance_Å": 0.35, "r²SCAN": 1481.3, "LDA": 1477.0, "PBE0": 1481.1, "ωB97M-V": 1481.8, "Hartree–Fock": 1484.5, "MP2": 1484.1, "CCSD(T)": 1484.2, "ZBL": 1670.4, "Kr–C": 1526.2, "Molière": 1639.8}, {"distance_Å": 0.4, "r²SCAN": 1044.0, "LDA": 1040.0, "PBE0": 1043.7, "ωB97M-V": 1044.2, "Hartree–Fock": 1046.7, "MP2": 1046.3, "CCSD(T)": 1046.3, "ZBL": 1179.3, "Kr–C": 1072.1, "Molière": 1199.5}, {"distance_Å": 0.45, "r²SCAN": 757.7, "LDA": 753.9, "PBE0": 757.5, "ωB97M-V": 757.9, "Hartree–Fock": 760.2, "MP2": 759.8, "CCSD(T)": 759.9, "ZBL": 854.8, "Kr–C": 772.0, "Molière": 898.0}, {"distance_Å": 0.5, "r²SCAN": 565.4, "LDA": 561.6, "PBE0": 565.1, "ωB97M-V": 565.6, "Hartree–Fock": 567.9, "MP2": 567.5, "CCSD(T)": 567.6, "ZBL": 633.1, "Kr–C": 567.4, "Molière": 684.0}, {"distance_Å": 0.6, "r²SCAN": 335.2, "LDA": 331.3, "PBE0": 335.1, "ωB97M-V": 335.6, "Hartree–Fock": 338.4, "MP2": 337.7, "CCSD(T)": 337.8, "ZBL": 365.5, "Kr–C": 322.0, "Molière": 411.4}, {"distance_Å": 0.7, "r²SCAN": 203.2, "LDA": 200.5, "PBE0": 203.1, "ωB97M-V": 203.6, "Hartree–Fock": 205.9, "MP2": 204.8, "CCSD(T)": 205.1, "ZBL": 222.3, "Kr–C": 192.5, "Molière": 255.9}, {"distance_Å": 0.8, "r²SCAN": 125.5, "LDA": 123.3, "PBE0": 125.5, "ωB97M-V": 125.8, "Hartree–Fock": 127.6, "MP2": 126.5, "CCSD(T)": 126.8, "ZBL": 140.5, "Kr–C": 119.6, "Molière": 162.7}, {"distance_Å": 0.9, "r²SCAN": 79.79, "LDA": 78.06, "PBE0": 79.85, "ωB97M-V": 80.09, "Hartree–Fock": 81.67, "MP2": 80.45, "CCSD(T)": 80.79, "ZBL": 91.47, "Kr–C": 76.53, "Molière": 105.2}, {"distance_Å": 1.0, "r²SCAN": 52.0, "LDA": 50.56, "PBE0": 52.17, "ωB97M-V": 52.43, "Hartree–Fock": 53.84, "MP2": 52.57, "CCSD(T)": 53.01, "ZBL": 61.01, "Kr–C": 50.09, "Molière": 68.9}, {"distance_Å": 1.1, "r²SCAN": 34.57, "LDA": 33.35, "PBE0": 34.77, "ωB97M-V": 35.04, "Hartree–Fock": 36.35, "MP2": 35.04, "CCSD(T)": 35.5, "ZBL": 41.52, "Kr–C": 33.36, "Molière": 45.58}, {"distance_Å": 1.2, "r²SCAN": 23.28, "LDA": 22.22, "PBE0": 23.51, "ωB97M-V": 23.8, "Hartree–Fock": 25.04, "MP2": 23.71, "CCSD(T)": 24.17, "ZBL": 28.76, "Kr–C": 22.52, "Molière": 30.41}, {"distance_Å": 1.3, "r²SCAN": 15.75, "LDA": 14.82, "PBE0": 16.0, "ωB97M-V": 16.3, "Hartree–Fock": 17.5, "MP2": 16.17, "CCSD(T)": 16.61, "ZBL": 20.24, "Kr–C": 15.36, "Molière": 20.43}, {"distance_Å": 1.4, "r²SCAN": 10.59, "LDA": 9.726, "PBE0": 10.81, "ωB97M-V": 11.11, "Hartree–Fock": 12.27, "MP2": 11.05, "CCSD(T)": 11.26, "ZBL": 14.45, "Kr–C": 10.57, "Molière": 13.8}, {"distance_Å": 1.5, "r²SCAN": 6.811, "LDA": 6.03, "PBE0": 7.033, "ωB97M-V": 7.352, "Hartree–Fock": 8.375, "MP2": 7.406, "CCSD(T)": 7.477, "ZBL": 10.45, "Kr–C": 7.318, "Molière": 9.377}, {"distance_Å": 1.6, "r²SCAN": 4.125, "LDA": 3.417, "PBE0": 4.344, "ωB97M-V": 4.671, "Hartree–Fock": 5.574, "MP2": 4.415, "CCSD(T)": 4.687, "ZBL": 7.652, "Kr–C": 5.098, "Molière": 6.398}, {"distance_Å": 1.8, "r²SCAN": 0.89, "LDA": 0.302, "PBE0": 1.098, "ωB97M-V": 1.434, "Hartree–Fock": 2.147, "MP2": 1.181, "CCSD(T)": 1.418, "ZBL": 4.242, "Kr–C": 2.507, "Molière": 3.012}, {"distance_Å": 2.0, "r²SCAN": -0.633, "LDA": -1.126, "PBE0": -0.433, "ωB97M-V": -0.089, "Hartree–Fock": 0.475, "MP2": -0.329, "CCSD(T)": -0.128, "ZBL": 2.444, "Kr–C": 1.25, "Molière": 1.436}, {"distance_Å": 2.2, "r²SCAN": -1.236, "LDA": -1.659, "PBE0": -1.043, "ωB97M-V": -0.699, "Hartree–Fock": -0.264, "MP2": -0.632, "CCSD(T)": -0.677, "ZBL": 1.454, "Kr–C": 0.63, "Molière": 0.691}], "closest_approach": {"about": "The turning point of a head-on collision with that energy in the centre-of-mass frame, by interpolating each method's energies.", "values": [{"energy_eV": 1, "distance_Å": {"r²SCAN": 1.79, "LDA": 1.74, "PBE0": 1.809, "ωB97M-V": 1.843, "Hartree–Fock": 1.92, "MP2": 1.816, "CCSD(T)": 1.84, "ZBL": 2.351, "Kr–C": 2.065, "Molière": 2.099}, "formulas'_errors_in_%_of_r²SCAN's_distance": {"ZBL": 31.3, "Kr–C": 15.4, "Molière": 17.3}, "of_the_methods_but_Hartree–Fock": {"spread_in_%_of_r²SCAN's_distance": 5.8, "against_ZBL": "all stop the atoms closer together"}}, {"energy_eV": 3, "distance_Å": {"r²SCAN": 1.654, "LDA": 1.62, "PBE0": 1.666, "ωB97M-V": 1.685, "Hartree–Fock": 1.736, "MP2": 1.669, "CCSD(T)": 1.685, "ZBL": 1.924, "Kr–C": 1.749, "Molière": 1.801}, "formulas'_errors_in_%_of_r²SCAN's_distance": {"ZBL": 16.3, "Kr–C": 5.7, "Molière": 8.9}, "of_the_methods_but_Hartree–Fock": {"spread_in_%_of_r²SCAN's_distance": 3.9, "against_ZBL": "all stop the atoms closer together"}}, {"energy_eV": 10, "distance_Å": {"r²SCAN": 1.414, "LDA": 1.394, "PBE0": 1.419, "ωB97M-V": 1.426, "Hartree–Fock": 1.454, "MP2": 1.426, "CCSD(T)": 1.43, "ZBL": 1.514, "Kr–C": 1.415, "Molière": 1.483}, "formulas'_errors_in_%_of_r²SCAN's_distance": {"ZBL": 7.1, "Kr–C": 0.1, "Molière": 4.9}, "of_the_methods_but_Hartree–Fock": {"spread_in_%_of_r²SCAN's_distance": 2.6, "against_ZBL": "all stop the atoms closer together"}}, {"energy_eV": 30, "distance_Å": {"r²SCAN": 1.136, "LDA": 1.126, "PBE0": 1.137, "ωB97M-V": 1.14, "Hartree–Fock": 1.151, "MP2": 1.139, "CCSD(T)": 1.143, "ZBL": 1.188, "Kr–C": 1.127, "Molière": 1.203}, "formulas'_errors_in_%_of_r²SCAN's_distance": {"ZBL": 4.6, "Kr–C": -0.8, "Molière": 6.0}, "of_the_methods_but_Hartree–Fock": {"spread_in_%_of_r²SCAN's_distance": 1.5, "against_ZBL": "all stop the atoms closer together"}}, {"energy_eV": 100, "distance_Å": {"r²SCAN": 0.849, "LDA": 0.845, "PBE0": 0.849, "ωB97M-V": 0.85, "Hartree–Fock": 0.854, "MP2": 0.851, "CCSD(T)": 0.852, "ZBL": 0.879, "Kr–C": 0.839, "Molière": 0.912}, "formulas'_errors_in_%_of_r²SCAN's_distance": {"ZBL": 3.5, "Kr–C": -1.2, "Molière": 7.4}, "of_the_methods_but_Hartree–Fock": {"spread_in_%_of_r²SCAN's_distance": 0.8, "against_ZBL": "all stop the atoms closer together"}}, {"energy_eV": 300, "distance_Å": {"r²SCAN": 0.622, "LDA": 0.619, "PBE0": 0.622, "ωB97M-V": 0.622, "Hartree–Fock": 0.624, "MP2": 0.623, "CCSD(T)": 0.623, "ZBL": 0.639, "Kr–C": 0.613, "Molière": 0.666}, "formulas'_errors_in_%_of_r²SCAN's_distance": {"ZBL": 2.7, "Kr–C": -1.4, "Molière": 7.1}, "of_the_methods_but_Hartree–Fock": {"spread_in_%_of_r²SCAN's_distance": 0.6, "against_ZBL": "all stop the atoms closer together"}}, {"energy_eV": 1000, "distance_Å": {"r²SCAN": 0.4065, "LDA": 0.4059, "PBE0": 0.4064, "ωB97M-V": 0.4065, "Hartree–Fock": 0.4069, "MP2": 0.4068, "CCSD(T)": 0.4068, "ZBL": 0.4252, "Kr–C": 0.4103, "Molière": 0.431}, "formulas'_errors_in_%_of_r²SCAN's_distance": {"ZBL": 4.6, "Kr–C": 0.9, "Molière": 6.0}, "of_the_methods_but_Hartree–Fock": {"spread_in_%_of_r²SCAN's_distance": 0.2, "against_ZBL": "all stop the atoms closer together"}}, {"energy_eV": 3000, "distance_Å": {"r²SCAN": 0.2597, "LDA": 0.2596, "PBE0": 0.2597, "ωB97M-V": 0.2598, "Hartree–Fock": 0.2598, "ZBL": 0.2751, "Kr–C": 0.265, "Molière": 0.266}, "formulas'_errors_in_%_of_r²SCAN's_distance": {"ZBL": 5.9, "Kr–C": 2.0, "Molière": 2.4}, "of_the_methods_but_Hartree–Fock": {"spread_in_%_of_r²SCAN's_distance": 0.1, "against_ZBL": "all stop the atoms closer together"}}]}, "momentum_transfer_cross_section": {"about": "The classical scattering integral of 1 − cos θ over the impact area, at that energy in the centre-of-mass frame, by our own quadrature. A calculated curve counts only where it's positive, so the pair's attraction is left out. The nuclear stopping is the energy that the moving atom loses to one at rest, integrated over the impact area, and so is that area times half its loss in a head-on collision. It's for the elements' mean masses, and leaves out electronic stopping.", "values": [{"energy_eV": 100, "area_Å²": {"r²SCAN": 2.75, "LDA": 2.72, "PBE0": 2.75, "ωB97M-V": 2.76, "Hartree–Fock": 2.79, "MP2": 2.76, "CCSD(T)": 2.77, "ZBL": 2.94, "Kr–C": 2.68, "Molière": 3.13}, "formulas'_errors_in_%_of_r²SCAN's_area": {"ZBL": 6.8, "Kr–C": -2.8, "Molière": 13.6}, "nuclear_stopping": {"Be on Pb": {"energy_in_the_laboratory_eV": 104, "eV_Å²": {"r²SCAN": 22.9, "ZBL": 24.5}}, "Pb on Be": {"energy_in_the_laboratory_eV": 2399, "eV_Å²": {"r²SCAN": 527.0, "ZBL": 563.0}}}}, {"energy_eV": 300, "area_Å²": {"r²SCAN": 1.53, "LDA": 1.52, "PBE0": 1.53, "ωB97M-V": 1.53, "Hartree–Fock": 1.54, "MP2": 1.54, "CCSD(T)": 1.54, "ZBL": 1.61, "Kr–C": 1.48, "Molière": 1.76}, "formulas'_errors_in_%_of_r²SCAN's_area": {"ZBL": 5.4, "Kr–C": -3.1, "Molière": 14.9}, "nuclear_stopping": {"Be on Pb": {"energy_in_the_laboratory_eV": 313, "eV_Å²": {"r²SCAN": 38.3, "ZBL": 40.3}}, "Pb on Be": {"energy_in_the_laboratory_eV": 7197, "eV_Å²": {"r²SCAN": 880.0, "ZBL": 927.0}}}}, {"energy_eV": 1000, "area_Å²": {"r²SCAN": 0.698, "LDA": 0.695, "PBE0": 0.698, "ωB97M-V": 0.698, "Hartree–Fock": 0.7, "MP2": 0.7, "CCSD(T)": 0.7, "ZBL": 0.752, "Kr–C": 0.698, "Molière": 0.799}, "formulas'_errors_in_%_of_r²SCAN's_area": {"ZBL": 7.7, "Kr–C": 0.0, "Molière": 14.5}, "nuclear_stopping": {"Be on Pb": {"energy_in_the_laboratory_eV": 1043, "eV_Å²": {"r²SCAN": 58.2, "ZBL": 62.7}}, "Pb on Be": {"energy_in_the_laboratory_eV": 23991, "eV_Å²": {"r²SCAN": 1340.0, "ZBL": 1440.0}}}}, {"energy_eV": 3000, "area_Å²": {"r²SCAN": 0.304, "LDA": 0.303, "PBE0": 0.304, "ωB97M-V": 0.304, "Hartree–Fock": 0.304, "ZBL": 0.335, "Kr–C": 0.312, "Molière": 0.33}, "formulas'_errors_in_%_of_r²SCAN's_area": {"ZBL": 10.2, "Kr–C": 2.6, "Molière": 8.5}, "nuclear_stopping": {"Be on Pb": {"energy_in_the_laboratory_eV": 3130, "eV_Å²": {"r²SCAN": 76.0, "ZBL": 83.7}}, "Pb on Be": {"energy_in_the_laboratory_eV": 71973, "eV_Å²": {"r²SCAN": 1750.0, "ZBL": 1930.0}}}}]}, "electronic_states": {"about": "In r²SCAN. The screening is the energy as a share of the bare nuclei's repulsion. The spin is the excess of electrons with one spin over those with the other, or 2S. Where S² is well over S(S + 1), the determinant mixes several spin states, and its spin needn't be the true ground state's. Other methods' spins are given where their lowest configuration's differs. A dipole is positive if the second atom's end is. The next configuration's energy is over the lowest's, and is given only where one that was run lies within 1 eV. It has to differ in its numbers of σ, π, δ or φ electrons, or of doubly filled orbitals.", "values": [{"distance_Å": 0.15, "screening": 0.299, "electrons": "30 σ, 36 π, 16 δ, 4 φ", "spin": 0, "S²": 0.0, "highest_filled_level_eV": -7.32, "dipole_D": 0.08, "starts_tried": 4}, {"distance_Å": 0.2, "screening": 0.222, "electrons": "30 σ, 36 π, 16 δ, 4 φ", "spin": 0, "S²": 0.0, "highest_filled_level_eV": -7.28, "dipole_D": 0.0, "starts_tried": 5}, {"distance_Å": 0.25, "screening": 0.173, "electrons": "30 σ, 36 π, 16 δ, 4 φ", "spin": 0, "S²": 0.0, "highest_filled_level_eV": -7.19, "dipole_D": -0.19, "starts_tried": 5}, {"distance_Å": 0.3, "screening": 0.137, "electrons": "30 σ, 36 π, 16 δ, 4 φ", "spin": 0, "S²": 0.0, "highest_filled_level_eV": -6.91, "dipole_D": -0.37, "starts_tried": 5}, {"distance_Å": 0.35, "screening": 0.11, "electrons": "30 σ, 36 π, 16 δ, 4 φ", "spin": 0, "S²": 0.0, "highest_filled_level_eV": -6.65, "dipole_D": -0.36, "starts_tried": 5}, {"distance_Å": 0.4, "screening": 0.0884, "electrons": "30 σ, 36 π, 16 δ, 4 φ", "spin": 0, "S²": 0.0, "highest_filled_level_eV": -6.52, "dipole_D": -0.28, "starts_tried": 5}, {"distance_Å": 0.45, "screening": 0.0722, "electrons": "30 σ, 36 π, 16 δ, 4 φ", "spin": 0, "S²": 0.0, "highest_filled_level_eV": -6.5, "dipole_D": -0.24, "starts_tried": 5}, {"distance_Å": 0.5, "screening": 0.0599, "electrons": "30 σ, 36 π, 16 δ, 4 φ", "spin": 0, "S²": 0.0, "highest_filled_level_eV": -6.53, "dipole_D": -0.3, "starts_tried": 6}, {"distance_Å": 0.6, "screening": 0.0426, "electrons": "31 σ, 35 π, 16 δ, 4 φ", "spin": 2, "S²": 2.01, "highest_filled_level_eV": -5.63, "dipole_D": -1.03, "spin_in_other_methods": {"LDA": 0, "PBE0": 0, "ωB97M-V": 0, "MP2": 0, "CCSD(T)": 0}, "next_configuration_eV": 0.17, "starts_tried": 12}, {"distance_Å": 0.7, "screening": 0.0301, "electrons": "32 σ, 34 π, 16 δ, 4 φ", "spin": 2, "S²": 2.01, "highest_filled_level_eV": -5.48, "dipole_D": 0.41, "next_configuration_eV": 0.6, "starts_tried": 11}, {"distance_Å": 0.8, "screening": 0.0213, "electrons": "32 σ, 34 π, 16 δ, 4 φ", "spin": 2, "S²": 2.01, "highest_filled_level_eV": -5.5, "dipole_D": 0.97, "next_configuration_eV": 0.45, "starts_tried": 11}, {"distance_Å": 0.9, "screening": 0.0152, "electrons": "32 σ, 34 π, 16 δ, 4 φ", "spin": 2, "S²": 2.01, "highest_filled_level_eV": -5.31, "dipole_D": 1.3, "next_configuration_eV": 0.09, "starts_tried": 11}, {"distance_Å": 1.0, "screening": 0.011, "electrons": "31 σ, 35 π, 16 δ, 4 φ", "spin": 2, "S²": 2.01, "highest_filled_level_eV": -5.08, "dipole_D": 0.58, "next_configuration_eV": 0.19, "starts_tried": 11}, {"distance_Å": 1.1, "screening": 0.00805, "electrons": "31 σ, 35 π, 16 δ, 4 φ", "spin": 2, "S²": 2.01, "highest_filled_level_eV": -5.02, "dipole_D": 0.72, "next_configuration_eV": 0.33, "starts_tried": 11}, {"distance_Å": 1.2, "screening": 0.00591, "electrons": "31 σ, 35 π, 16 δ, 4 φ", "spin": 2, "S²": 2.01, "highest_filled_level_eV": -4.92, "dipole_D": 0.72, "next_configuration_eV": 0.31, "starts_tried": 13}, {"distance_Å": 1.3, "screening": 0.00433, "electrons": "31 σ, 35 π, 16 δ, 4 φ", "spin": 2, "S²": 2.02, "highest_filled_level_eV": -4.79, "dipole_D": 0.56, "next_configuration_eV": 0.18, "starts_tried": 14}, {"distance_Å": 1.4, "screening": 0.00314, "electrons": "32 σ, 34 π, 16 δ, 4 φ", "spin": 2, "S²": 2.05, "highest_filled_level_eV": -5.01, "dipole_D": 0.62, "next_configuration_eV": 0.04, "starts_tried": 15}, {"distance_Å": 1.5, "screening": 0.00216, "electrons": "32 σ, 34 π, 16 δ, 4 φ", "spin": 2, "S²": 2.08, "highest_filled_level_eV": -5.08, "dipole_D": 0.31, "next_configuration_eV": 0.31, "starts_tried": 15}, {"distance_Å": 1.6, "screening": 0.0014, "electrons": "32 σ, 34 π, 16 δ, 4 φ", "spin": 2, "S²": 2.09, "highest_filled_level_eV": -5.17, "dipole_D": 0.02, "next_configuration_eV": 0.59, "starts_tried": 15}, {"distance_Å": 1.8, "screening": 0.000339, "electrons": "32 σ, 34 π, 16 δ, 4 φ", "spin": 2, "S²": 2.08, "highest_filled_level_eV": -5.33, "dipole_D": -0.42, "starts_tried": 15}, {"distance_Å": 2.0, "screening": -0.000268, "electrons": "32 σ, 34 π, 16 δ, 4 φ", "spin": 2, "S²": 2.08, "highest_filled_level_eV": -5.01, "dipole_D": -0.65, "next_configuration_eV": 0.99, "starts_tried": 16}, {"distance_Å": 2.2, "screening": -0.000576, "electrons": "32 σ, 34 π, 16 δ, 4 φ", "spin": 2, "S²": 2.1, "highest_filled_level_eV": -4.76, "dipole_D": -0.71, "next_configuration_eV": 0.85, "starts_tried": 16}]}, "convergence_with_the_basis": [{"distance_Å": 0.25, "r²SCAN_eV": {"double_zeta": 3276.4, "triple_zeta": 3263.5, "quadruple_zeta": 3261.8}, "triple_over_quadruple_in_%": 0.1}, {"distance_Å": 0.6, "r²SCAN_eV": {"double_zeta": 338.5, "triple_zeta": 335.2, "quadruple_zeta": 334.7}, "triple_over_quadruple_in_%": 0.1}, {"distance_Å": 1.1, "r²SCAN_eV": {"double_zeta": 35.23, "triple_zeta": 34.57, "quadruple_zeta": 34.48}, "triple_over_quadruple_in_%": 0.2}, {"distance_Å": 1.6, "r²SCAN_eV": {"double_zeta": 4.241, "triple_zeta": 4.125, "quadruple_zeta": 4.105}, "triple_over_quadruple_in_%": 0.5}], "against_VASP": {"about": "How close VASP's PAW files can come. These are other runs than those above: r²SCAN without spin and with Fermi smearing of 0.3 eV, for the pair and its atoms, so that both codes treat spin and occupations alike. The values are free energies. VASP had its PBE-made files, a cubic box of 11 Å and the stated cutoff. Its error is against PySCF with all electrons, and includes those of its frozen cores, its overlapping spheres, its cutoff and its box, and that of PySCF's basis. The box's reached 3.5% in tests with Cs, at 3 eV. VASP's error is given as a percentage only where the all-electron repulsion is over 3 eV. A null is a run that didn't converge or finish, as VASP's may not where its spheres overlap far.", "values": [{"distance_Å": 0.7, "all_electrons_eV": 203.4, "VASP_eV": {"Be and Pb at 400 eV": 77.68, "Be_sv and Pb_d at 400 eV": 166.9, "Be_sv_GW and Pb_sv_GW at 900 eV": 230.6}, "error_in_%": {"Be and Pb at 400 eV": -61.8, "Be_sv and Pb_d at 400 eV": -18.0, "Be_sv_GW and Pb_sv_GW at 900 eV": 13.4}}, {"distance_Å": 0.8, "all_electrons_eV": 125.7, "VASP_eV": {"Be and Pb at 400 eV": 58.87, "Be_sv and Pb_d at 400 eV": 102.9, "Be_sv_GW and Pb_sv_GW at 900 eV": 140.0}, "error_in_%": {"Be and Pb at 400 eV": -53.2, "Be_sv and Pb_d at 400 eV": -18.1, "Be_sv_GW and Pb_sv_GW at 900 eV": 11.4}}, {"distance_Å": 0.9, "all_electrons_eV": 79.81, "VASP_eV": {"Be and Pb at 400 eV": 44.75, "Be_sv and Pb_d at 400 eV": 64.53, "Be_sv_GW and Pb_sv_GW at 900 eV": 87.31}, "error_in_%": {"Be and Pb at 400 eV": -43.9, "Be_sv and Pb_d at 400 eV": -19.1, "Be_sv_GW and Pb_sv_GW at 900 eV": 9.4}}, {"distance_Å": 1.0, "all_electrons_eV": 52.04, "VASP_eV": {"Be and Pb at 400 eV": 33.99, "Be_sv and Pb_d at 400 eV": 42.66, "Be_sv_GW and Pb_sv_GW at 900 eV": 55.57}, "error_in_%": {"Be and Pb at 400 eV": -34.7, "Be_sv and Pb_d at 400 eV": -18.0, "Be_sv_GW and Pb_sv_GW at 900 eV": 6.8}}, {"distance_Å": 1.1, "all_electrons_eV": 34.64, "VASP_eV": {"Be and Pb at 400 eV": 25.71, "Be_sv and Pb_d at 400 eV": 30.08, "Be_sv_GW and Pb_sv_GW at 900 eV": 35.89}, "error_in_%": {"Be and Pb at 400 eV": -25.8, "Be_sv and Pb_d at 400 eV": -13.2, "Be_sv_GW and Pb_sv_GW at 900 eV": 3.6}}, {"distance_Å": 1.2, "all_electrons_eV": 23.34, "VASP_eV": {"Be and Pb at 400 eV": 19.3, "Be_sv and Pb_d at 400 eV": 21.96, "Be_sv_GW and Pb_sv_GW at 900 eV": 23.76}, "error_in_%": {"Be and Pb at 400 eV": -17.3, "Be_sv and Pb_d at 400 eV": -5.9, "Be_sv_GW and Pb_sv_GW at 900 eV": 1.8}}, {"distance_Å": 1.3, "all_electrons_eV": 15.77, "VASP_eV": {"Be and Pb at 400 eV": 14.3, "Be_sv and Pb_d at 400 eV": 15.91, "Be_sv_GW and Pb_sv_GW at 900 eV": 16.02}, "error_in_%": {"Be and Pb at 400 eV": -9.3, "Be_sv and Pb_d at 400 eV": 0.9, "Be_sv_GW and Pb_sv_GW at 900 eV": 1.6}}, {"distance_Å": 1.4, "all_electrons_eV": 10.54, "VASP_eV": {"Be and Pb at 400 eV": 10.34, "Be_sv and Pb_d at 400 eV": 11.08, "Be_sv_GW and Pb_sv_GW at 900 eV": 10.73}, "error_in_%": {"Be and Pb at 400 eV": -2.0, "Be_sv and Pb_d at 400 eV": 5.1, "Be_sv_GW and Pb_sv_GW at 900 eV": 1.8}}, {"distance_Å": 1.5, "all_electrons_eV": 6.86, "VASP_eV": {"Be and Pb at 400 eV": 7.164, "Be_sv and Pb_d at 400 eV": 7.275, "Be_sv_GW and Pb_sv_GW at 900 eV": 6.98}, "error_in_%": {"Be and Pb at 400 eV": 4.4, "Be_sv and Pb_d at 400 eV": 6.0, "Be_sv_GW and Pb_sv_GW at 900 eV": 1.8}}, {"distance_Å": 1.6, "all_electrons_eV": 4.23, "VASP_eV": {"Be and Pb at 400 eV": 4.655, "Be_sv and Pb_d at 400 eV": 4.453, "Be_sv_GW and Pb_sv_GW at 900 eV": 4.301}, "error_in_%": {"Be and Pb at 400 eV": 10.1, "Be_sv and Pb_d at 400 eV": 5.3, "Be_sv_GW and Pb_sv_GW at 900 eV": 1.7}}, {"distance_Å": 1.8, "all_electrons_eV": 1.019, "VASP_eV": {"Be and Pb at 400 eV": 1.329, "Be_sv and Pb_d at 400 eV": 1.071, "Be_sv_GW and Pb_sv_GW at 900 eV": 1.057}}]}, "notes_on_the_results": {"doubts": ["At 2.2 Å a coupled-cluster amplitude is over 0.25, so one determinant describes the pair poorly, and MP2 and CCSD(T) are less sure there."]}, "run_times": ["a free atom's levels in PySCF, in r²SCAN and then Hartree–Fock, to choose its frozen core, 2 runs (1 atoms): 2 to 9 s each on 16 vCPUs (AMD EPYC).", "all-electron runs of a free atom in PySCF: a search of its configurations in r²SCAN, and then LDA, PBE0, ωB97M-V, Hartree–Fock, MP2 and CCSD(T), 2 runs (1 atoms): 6 to 84 s each on 16 vCPUs (AMD EPYC, Intel Xeon).", "all-electron runs of the pair at each distance in PySCF: a search of its configurations in r²SCAN, and then LDA, PBE0, ωB97M-V, Hartree–Fock, MP2 and CCSD(T) (2 atoms): 1,184 s on 32 vCPUs (AMD EPYC).", "a search of the pair's configurations, in all-electron Hartree–Fock in PySCF (2 atoms): 2,612 s on 16 vCPUs (AMD EPYC).", "all-electron r²SCAN single points without spin in PySCF, of the pair and its atoms (2 atoms): 89 s on 16 vCPUs (Intel Xeon)."]}